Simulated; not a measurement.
{"material": "amorphous Si₄O₅N₂", "defect": "interstitial Li", "method": "These results are calculated by density functional theory, in the hybrid HSE06 unless a key names another functional. The film is modelled by 6 periodic cells, with no surface, which were chosen from 32 for a low energy, a wide gap and few dangling bonds. First learned NEP potentials quenched them from the melt at about 4 K/ps and a chosen density, with springs against gas molecules, and the learned PET-MAD-S 1.6 annealed those. r²SCAN then aged each by keeping whichever of over 100 local disturbances lowered it, and r²SCAN+rVV10 relaxed it to zero stress. Plain r²SCAN then relaxed its atoms once more. Each site is a random hollow of a cell. The film only relaxes about the defect, and isn't melted or annealed with it, so an impurity that was there during growth may be bonded otherwise. The search can move the defect by a bond or more, and to another place at each charge. Our plane-wave PAW DFT code relaxed each charge at fixed volume and spin, first in r²SCAN (500 eV) from distorted starts and from the neighbouring charges' structures, and then in HSE06 (450 eV) from the best of those, at the k-point (¼, ¼, ¼), with Γ too for the band edges. Spin–orbit coupling and zero-point motion are left out. Charged cells have Kumagai and Oba's correction, and vertical levels that of Gake et al., both in our own code, with the film's dielectric constants from perturbation theory in r²SCAN, at Γ in one to three of its cells.", "known_error": "In our tests, mostly on vacancies, H and main-group guests in oxides and nitrides, a site's thermodynamic level in HSE06 moved by 0.05 eV in VASP at the same structures (root mean square), by 0.2 in a cell four times as large, and by 0.2 with 60% more starts, which moved a mean of six sites by 0.1. Most hardly moved, and a few by 1 eV or more. Those starts moved HSE06's vertical levels by 0.4 eV, and formation energies in both HSE06 and r²SCAN by 0.2, apart from two sites in Si₃N₄. Where we compared them, HSE06's gaps of such cells lay from about 1.5 eV under measured ones (SiO₂ and AlN) to about 1 over (Nb₂O₅), so whether a level near an edge is in a real film's gap isn't settled.", "check_against_measurements": "We found no measured level of an identified defect in an amorphous nitride. In HSE06, eleven vertical levels in amorphous oxides were 0.9 eV from measured absorption, photoemission and detrapping energies (root mean square), which misses our bar of 0.6, though an absorption also has the attraction that these leave out. The error in a change was 1.2 eV, against 2.1 for predicting none. HSE06's thermodynamic levels in two silicate glasses failed against redox potentials in melts: under 80% of pairs were in order, and changes were worse than predicting none. A melt compensates each charge and these cells don't, and the errors follow the defect's charge, by about 1 eV for each unit.", "warnings": ["Some of these results are doubtful; see the notes after them."], "definitions": "A level is the Fermi level at which two relaxed charges are equal in energy, whatever barrier lies between them. A vertical level keeps the atoms of its first charge, and has no attraction between electron and hole. Each method's edges are its own highest filled and lowest empty levels of the same cell with nothing added. They can be tail states, and they and the film's own traps can lie on the miscoordinated atoms that a fast quench leaves. U is the level at which a charge gains an electron less that at which it loses one. It is given only at sites where every carrier is on or beside the defect, and the spin on the Li changes in both steps with no bond between anions made or broken, so its mean needn't be the difference of the mean levels. A carrier counts as spread if under about half of it lies in a sphere of 15 atoms' volume. So small a cell can't hold a shallow, hydrogen-like state. A state with no unpaired electron is spin-restricted. Each method has its own state of each charge, which is the lowest that it found, except that one with a spread carrier has to be 0.7 eV lower to count, and one with a carrier trapped elsewhere 0.5 eV. Charges that weren't tried can be lower, as the film itself can trap further carriers. A bond is any contact within 0.45 Å of the covalent radii's sum that no third atom bridges at over 80°. Formation energies have the Fermi level at the method's own valence edge, and exchange atoms with bcc Li. They leave out what the glass itself gained, where undoing the defect shows a gain. If the Li held all the change, its formal valence would be the charge. An atom's spin or share is that in its Voronoi cell.", "charges_tried": ["+1", "0"], "site": "4 of 6", "place_angstrom": [4.43, 9.73, 1.95], "the_host_cells_atoms_by_number_of_bonds_in_r2scan": {"N": {"3": 20}, "O": {"2": 50}, "Si": {"4": 40}}, "structure_before_relaxing_made_from_the_r2scan_host": {"lattice_angstrom": [[11.634, 0.081, 0.13], [0.072, 10.887, 0.218], [0.131, 0.229, 11.407]], "positions_angstrom": {"N1": [5.5, 7.4, 11.11], "N2": [5.78, 10.94, 4.86], "N3": [0.69, 7.97, 0.64], "N4": [2.12, 9.98, 9.23], "N5": [9.8, 7.62, 12.07], "N6": [10.91, 5.09, 2.33], "N7": [3.94, 0.5, 9.6], "N8": [4.57, 8.75, 9.26], "N9": [9.28, 4.69, 0.34], "N10": [4.95, 4.87, 10.03], "N11": [6.13, 4.45, 7.3], "N12": [11.59, 7.49, 3.46], "N13": [0.51, 0.34, 4.69], "N14": [11.84, 6.14, 11.01], "N15": [1.89, 5.86, 1.93], "N16": [-0.2, 3.01, 0.3], "N17": [7.74, 4.02, 9.64], "N18": [2.92, 6.78, 10.64], "N19": [6.68, 0.52, 10.71], "N20": [10.61, 3.16, 5.19], "O21": [3.92, 6.02, 3.93], "O22": [7.98, 4.08, 4.97], "O23": [8.92, 4.46, 7.3], "O24": [6.73, 4.95, 0.52], "O25": [9.63, 2.28, 8.35], "O26": [8.79, 9.92, 0.2], "O27": [10.57, 6.12, 5.68], "O28": [1.85, 9.17, 4.85], "O29": [2.54, 2.8, 7.56], "O30": [9.46, 2.97, 2.76], "O31": [3.2, 11.35, 3.69], "O32": [6.92, 0.56, 2.13], "O33": [2.06, 4.56, 9.42], "O34": [8.93, 7.74, 4.4], "O35": [6.54, 7.03, 8.44], "O36": [5.43, 2.13, 3.46], "O37": [8.08, 1.61, 4.38], "O38": [3.67, 5.8, 7.96], "O39": [4.35, 5.2, 1.32], "O40": [0.36, 2.37, 2.86], "O41": [11.3, 8.68, 9.73], "O42": [5.16, 6.63, 6.15], "O43": [5.59, 2.44, 9.02], "O44": [0.9, 9.08, 7.18], "O45": [1.57, 0.88, 11.17], "O46": [10.46, 4.46, 9.43], "O47": [3.73, 4.32, 5.83], "O48": [0.88, 5.04, 4.41], "O49": [5.04, 1.81, 0.3], "O50": [1.63, 2.74, 5.1], "O51": [3.3, 9.46, 11.58], "O52": [7.85, 8.63, 2.26], "O53": [4.09, 7.69, 2.33], "O54": [0.49, 4.34, 7.08], "O55": [3.92, 1.74, 5.64], "O56": [10.64, 1.11, 10.55], "O57": [4.25, 10.2, 7.05], "O58": [8.82, 10.91, 9.17], "O59": [4.41, 8.71, 4.84], "O60": [7.68, 6.39, 6.2], "O61": [1.29, 9.88, 2.48], "O62": [11.31, 11.01, 8.44], "O63": [7.36, 8.97, 9.81], "O64": [6.49, 8.84, 6.5], "O65": [10.79, 8.93, 5.56], "O66": [0.68, 2.49, 9.22], "O67": [7.64, 2.49, 0.63], "O68": [10.43, 9.51, 2.14], "O69": [8.31, 6.04, 2.57], "O70": [6.32, 7.25, 3.83], "Si71": [7.95, 4.17, 11.35], "Si72": [6.58, 1.28, 0.72], "Si73": [6.5, 7.27, 6.83], "Si74": [11.42, 4.7, 5.72], "Si75": [4.72, 7.48, 3.86], "Si76": [5.26, 1.36, 10.18], "Si77": [3.51, 6.12, 2.35], "Si78": [9.15, 8.89, 1.35], "Si79": [1.83, 10.48, 3.87], "Si80": [2.94, 2.93, 6.01], "Si81": [4.4, 1.12, 4.25], "Si82": [6.09, 8.05, 9.62], "Si83": [3.78, 10.1, 8.61], "Si84": [0.57, 9.61, 8.66], "Si85": [5.26, 9.67, 5.84], "Si86": [7.92, 10.36, 10.37], "Si87": [3.96, 8.17, 10.79], "Si88": [9.54, 5.86, 1.53], "Si89": [7.63, 4.78, 6.4], "Si90": [11.87, 8.76, 2.27], "Si91": [5.44, 5.73, 11.47], "Si92": [0.53, 9.64, 5.71], "Si93": [7.81, 7.39, 3.3], "Si94": [6.11, 3.98, 9.0], "Si95": [10.92, 4.71, 10.96], "Si96": [0.54, 5.82, 3.02], "Si97": [-0.7, 3.27, 1.98], "Si98": [10.08, 0.9, 9.03], "Si99": [10.47, 7.53, 4.8], "Si100": [3.39, 5.48, 9.53], "Si101": [2.67, 10.72, 10.69], "Si102": [0.36, 1.9, 10.71], "Si103": [11.21, 7.77, 11.09], "Si104": [0.3, 2.05, 4.48], "Si105": [6.72, 1.08, 3.67], "Si106": [1.36, 3.61, 8.29], "Si107": [9.04, 2.97, 4.35], "Si108": [9.17, 3.78, 8.72], "Si109": [1.47, 6.44, 0.34], "Si110": [4.63, 5.24, 6.79], "Li111": [4.43, 9.73, 1.95]}}, "gap_in_hse06_ev": 5.61, "gap_in_r2scan_ev": 4.63, "levels": [{"charges": "+1/0", "above_valence_edge_in_hse06_ev": 4.72, "below_conduction_edge_in_hse06_ev": 0.88, "above_valence_edge_in_r2scan_ev": 4.12, "notes_on_hse06": ["Here a carrier lies mainly on the film's atoms beyond the defect's first neighbours at charge 0, in a trap that the film has anyway or that the defect made."]}], "states_in_hse06": [{"charge": "+1", "unpaired_electrons": 0, "lowest_of_the_charges_tried_at_fermi_levels": "below 4.72 eV", "formation_energy_in_r2scan_ev": -4.05, "correction_included_in_hse06_ev": 0.37, "bonds_of_the_added_Li": "O at 1.79, O at 1.87, O at 1.97 Å", "unpaired_electrons_tried_in_either_method": [0], "starts": {"HSE06": 2, "r²SCAN": 8}, "largest_force_ev_per_angstrom": 0.015, "relaxed_positions_of_atoms_that_moved_over_0.15_angstrom": {"N1": [5.61, 7.29, 11.19], "N8": [4.57, 8.76, 9.53], "O21": [3.81, 6.35, 3.76], "O24": [6.68, 4.71, 0.6], "O51": [3.3, 9.7, 11.62], "O53": [3.72, 7.66, 1.54], "O57": [4.35, 10.13, 7.17], "O67": [7.79, 2.36, 0.52], "Si75": [4.89, 7.25, 4.5], "Si77": [3.47, 6.19, 2.17], "Si87": [4.02, 8.15, 11.18], "Li111": [3.22, 9.4, 2.0]}}, {"charge": "0", "unpaired_electrons": 1, "carriers": "some trapped elsewhere in the film", "lowest_of_the_charges_tried_at_fermi_levels": "above 4.72 eV", "formation_energy_in_r2scan_ev": 0.07, "bonds_of_the_added_Li": "O at 1.83, O at 1.89, O at 1.90 Å", "atoms_with_most_spin": [{"atom": "Si92", "spin": 0.59, "from_the_added_atom_angstrom": 4.9, "bonds": "O at 1.64, O at 1.66, O at 1.68 Å"}, {"atom": "N13", "spin": 0.11, "from_the_added_atom_angstrom": 4.3, "bonds": "Si at 1.64, Si at 1.64 Å"}], "other_minima": [{"uncorrected_energy_over_this_in_hse06_ev": 0.26, "unpaired_electrons": 1}], "unpaired_electrons_tried_in_either_method": [1], "starts": {"HSE06": 2, "r²SCAN": 19}, "largest_force_ev_per_angstrom": 0.017, "relaxed_positions_of_atoms_that_moved_over_0.15_angstrom": {"N1": [5.61, 7.28, 11.2], "N8": [4.58, 8.76, 9.56], "N13": [0.34, 0.54, 4.32], "O21": [3.82, 6.35, 3.76], "O24": [6.66, 4.68, 0.59], "O28": [1.8, 9.38, 5.14], "O40": [0.47, 2.72, 2.75], "O41": [11.23, 8.75, 9.9], "O44": [0.79, 8.65, 7.41], "O51": [3.29, 9.69, 11.64], "O53": [3.72, 7.65, 1.54], "O57": [4.38, 10.13, 7.2], "O61": [1.45, 9.67, 2.62], "O67": [7.79, 2.35, 0.51], "Si75": [4.89, 7.26, 4.5], "Si77": [3.45, 6.18, 2.18], "Si79": [1.69, 10.54, 4.01], "Si83": [3.82, 10.03, 8.74], "Si87": [4.01, 8.15, 11.19], "Si92": [0.45, 9.62, 6.08], "Si104": [0.32, 2.18, 4.3], "Li111": [3.23, 9.42, 2.05]}}], "notes_on_the_results": {"warnings": ["HSE06 often shares a hole between two O in silica, as at five of our six sites of Al there, where spin resonance finds it on one."]}}